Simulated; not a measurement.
{"formula": "Ni3Si", "space_group": "Pm-3m", "property": "relaxed structure and ground state", "method": {"name": "r²SCAN+rVV10", "program": "dft", "in_general": "The crystal is relaxed with density functional theory in a plane-wave PAW code, using r²SCAN+rVV10, with spin. That is r²SCAN, a meta-GGA functional, with the nonlocal rVV10 term for dispersion forces. DFT starts from a learned potential's guess (PET-MAD or PET-OMat) where that lies near the starting structure, and from the starting structure too where the guess goes far. A few collinear magnetic orders are tried wherever a moment survives, and the relaxation keeps the starting symmetry unless such an order lowers it. All this is at 0 K, for perfectly ordered crystals, without zero-point energy, spin–orbit coupling or a Hubbard U."}, "values": {"volume_Å3_per_atom": 10.31, "density_g_per_cm3": 8.22, "formation_energy_eV_per_atom": -0.45, "cohesive_energy_eV_per_atom": 5.34, "band_gap_eV": 0.0, "magnetic_order": "none"}, "structure": {"cell": {"a": 3.455}, "sites": [["Ni", "3c", 0, 0.5, 0.5], ["Si", "1a", 0, 0, 0]], "relaxed_in": "r²SCAN+rVV10", "starting_structure": "a calculated one from the Materials Project", "before_relaxation": {"space_group": "Pm-3m", "cell": {"a": 3.464}, "sites": [["Ni", "3c", 0, 0.5, 0.5], ["Si", "1a", 0, 0, 0]]}}, "notes_on_the_results": {"notes": ["Relaxed Ni₃Si: space group Pm-3m, 4 atoms in the primitive cell, 10.31 Å³ per atom, 8.22 g/cm³", "Neighbours: Ni has 8 Ni at 2.44 Å and 4 Si at 2.44 Å [cuboctahedron]. Si has 12 Ni at 2.44 Å [cuboctahedron]. The shortest Si–Si distance is 3.46 Å.", "Formation energy: −0.450 eV per atom, from ferromagnetic fcc Ni (space group Fm-3m) and Si (space group Fd-3m).", "Magnetism: no moments. No lower state came from starting with parallel spins. The first, coarse run had moments, which died in the relaxation.", "Band gap (r²SCAN+rVV10): none, so it is a metal. The density of states at the Fermi level, averaged over about 0.1 eV, is 0.51 per eV per atom."]}, "run_times": {"this_calculation": ["r²SCAN+rVV10 single point, 4 runs (4 atoms): from 2 s (686 k-points, light settings) to 12 s (686 k-points, spin-polarised, light settings) on 4 vCPUs, summing to 26 s.", "r²SCAN+rVV10 relaxation (4 atoms, 864 k-points, spin-polarised, 5 steps): 33 s on 4 vCPUs (AMD EPYC).", "r²SCAN+rVV10 relaxation (4 atoms, 5,324 k-points, 4 steps): 10 s on 16 vCPUs (Intel Xeon).", "r²SCAN+rVV10 single point with band energies (4 atoms, 11×11×11 k-mesh, bands at 190 k-points): 6 s on 4 vCPUs (Intel Xeon).", "Together these used 7.0 vCPU-minutes."]}}